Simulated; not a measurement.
{"formula": "Mo4Rh3Ir2", "space_group": "C2/m", "property": "Bader charges", "method": {"name": "r²SCAN, with Bader's analysis of the density", "program": "our DFT code", "known_error": "In our tests on over 100 crystals, our DFT code's and VASP's mean charges of an element differed by 0.01 e in the median, and by about 0.3 e at most, in perchlorates, where our DFT code's match a calculation with all the electrons."}, "notes": ["Sites are numbered by element in the order of the structure's list, and are given only where an element's atoms differ by 0.05 e or more.", "A Bader charge is not an oxidation state: in a salt it's usually smaller, and in an alloy it also counts how the atoms share the space.", "Our own script averages the atoms' charges, and gives any maximum of the density on a bond between two like atoms of a non-metal or metalloid to those atoms.", "Electrons between the atoms, as in an electride, count as an atom's unless the density has a maximum there.", "The values leave out spin–orbit coupling."], "structure": {"cell": {"a": 8.676, "b": 3.875, "c": 8.217, "beta": 108.54}, "sites": [["Mo", "4i", 0.0058, 0, 0.3326], ["Mo", "4i", 0.332, 0, 0.1076], ["Rh", "2a", 0, 0, 0], ["Rh", "4i", 0.3331, 0, 0.4424], ["Ir", "4i", 0.3333, 0, 0.7797]], "relaxed_in": "r²SCAN", "starting_structure": "a calculated one from the Alexandria database"}, "values": {"mean_charges_e": {"Mo": 0.8, "Rh": -0.48, "Ir": -0.87}, "charges_of_unlike_sites_e": {"Rh1": -0.54, "Rh2": -0.45}, "mean_basin_volumes_Å3": {"Mo": 13.0, "Rh": 14.9, "Ir": 17.1}}, "ground_state": {"method": "r²SCAN", "program": "our DFT code", "energy_above_hull_meV_per_atom": 74, "magnetic_order": "none"}, "run_times": {"this_property": ["Our DFT code, r²SCAN single point with Bader charges (9 atoms, 675 k-points): 38 s on 16 vCPUs (Intel Xeon)."]}}